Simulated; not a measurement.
{"formula": "Rb4RuO4", "space_group": "I4/m", "property": "effective masses", "method": {"name": "r²SCAN without spin–orbit coupling or phonons, as the bare bands' conductivity masses, averaged over each edge's carriers at 300 K", "program": "The DFT code and BoltzTraP2 26.3.1"}, "notes": ["A carrier's mass is the harmonic mean over directions.", "The distance to the next band is the least at one k-point, among the states within 0.1 eV of the edge.", "The masses are averaged over magnetic domains.", "The moments are held in their order, which a real crystal may have lost at 300 K. Another order, even of nearly the same energy, can halve or double a heavy mass.", "Values are capped at 50 mₑ. A heavier mass is only rough, and the interpolation's noise can make it far too light.", "The remaining notes are on the crystal's structure and ground state.", "r²SCAN can choose the wrong magnetic order, or give one to a crystal that really has none."], "caution": "Some of these results are doubtful; see the notes after them.", "structure": {"cell": {"a": 8.136, "c": 5.655}, "sites": [["Rb", "8h", 0.2059, 0.4034, 0], ["Ru", "2a", 0, 0, 0], ["O", "8h", 0.0703, 0.7776, 0]], "relaxed_in": "r²SCAN", "starting_structure": "a calculated one from the Alexandria database"}, "values": {"electron_mass_mₑ": 40, "electron_masses_by_direction_mₑ": {"in the ab plane": 27, "along c": "over 50"}, "electron_density_of_states_mass_mₑ": 18, "effective_density_of_conduction_states_at_300_K_per_cm3": 1.9e+21, "distance_to_the_next_conduction_band_of_its_spin_eV": 0.68, "hole_mass_mₑ": "over 50", "hole_masses_by_direction_mₑ": {"in the ab plane": "over 50", "along c": "over 50"}, "hole_density_of_states_mass_mₑ": 34, "effective_density_of_valence_states_at_300_K_per_cm3": 5e+21, "distance_to_the_next_valence_band_of_its_spin_eV": 0.0}, "ground_state": {"method": "r²SCAN", "program": "dft", "energy_above_hull_meV_per_atom": 0, "magnetic_order": "antiferromagnetic"}, "notes_on_the_results": {"notes": ["Electrons: 27.3 mₑ in the ab plane and 430 along c, with a harmonic mean of 39.6. Their density-of-states mass, with all bands and valleys, is 17.7 mₑ. At the edge's own wavevector, the next band of its spin lies 0.69 eV higher. Among the states within 0.1 eV of the edge, that vertical distance falls to about 0.68 eV.", "Holes: 150 mₑ in the ab plane and 430 along c, with a harmonic mean of 190. Their density-of-states mass, with all bands and valleys, is 33.9 mₑ. At the edge's own wavevector, the next band of its spin lies 0.04 eV lower. Among the states within 0.1 eV of the edge, that vertical distance falls to zero.", "The gap of these bands, 0.84 eV, is well under HSE06's, 2.19, so their edges may be other states than the real ones, or have other shapes.", "The magnetic cell is twice as large as the crystal's primitive cell. That folds the bands, so the next band can be the same one, brought from another wavevector.", "The interpolation failed our checks on a uniform k-mesh of 160 points, so these masses are from one of 440, with any finer points near the band edges.", "A check of the slopes at some points suggests that the interpolation makes the holes about 12% too heavy.", "The remaining notes are on the crystal's structure and ground state.", "Without a U, the gap in r²SCAN of a compound with moments on an open d shell can be several times too narrow.", "The ground state leaves out spin–orbit coupling, which is strong on Ru, and can change or remove the moments, and with them the order and any gap."], "on_the_method": {"known_error": "We have no test on magnets or on bands as narrow as its electrons' and holes', whose masses depend strongly on the functional, and whose real carriers often hop as small polarons."}}, "run_times": {"this_property": ["r²SCAN single point with band energies, 10 runs (18 atoms, 128 k-points, spin-polarised): from 21 s (bands at 2 k-points) to 2.9 min (bands at 320 k-points) on 16 vCPUs (Intel Xeon), summing to 14 min.", "BoltzTraP2, band interpolation and Boltzmann transport, 2 runs (18 atoms, 6 bands): 3 s (95 irreducible k-points) and 5 s (285 irreducible k-points) on 4 vCPUs (Intel Xeon).", "Together these used 3.8 vCPU-hours."]}}